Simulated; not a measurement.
{"material": "Yb₃Si₅ on InGaAs₂(001)", "family": "semiconductors under one contact", "design": {"semiconductor": "InGaAs2", "face": "(001)", "contact": "Yb3Si5"}, "name": "Yb₃Si₅ on InGaAs₂(001)", "semiconductor": "InGaAs2", "semiconductor_face": "(001)", "contact": "Yb3Si5", "contact_structure": "AlB₂ type with ordered vacancies", "contact_space_group": "P-62m", "spin": "none, so any magnetic order is left out", "terminating_element": null, "segregated_element": null, "method": "Periodic cells of alternating semiconductor and contact, each with two interfaces and its own orientation of the contact, which takes the strain. The learned potential PET-MAD chose each cell's endings and arrangement. Our DFT code then relaxed all but the semiconductor's middle in r²SCAN (PAW, 480 eV). A barrier joins r²SCAN's Fermi level to the bulk's HSE06 band edges through the electrostatic potential in that middle, with spin–orbit coupling in the valence edge. It and the interface energy are means of the cell's two interfaces. The interface energy is against the bulk semiconductor and the strained contact, whose strain energy is the learned potential's, at the chemical potentials given, which are in the middle of any range that is left free, and against the pure element for any added atoms. That with no reservoir has each cell at the potentials that favour it least, of those that the two crystals allow with the difference between the two mixed elements held as given. A relaxation has settled once its forces are under 0.12 eV/Å and the next step promises under 0.03 eV, or once they are under 0.35 eV/Å and two steps have gained under 0.03 eV.", "check_against_measurements": {"summary": "The calculated electron barriers were compared with 84 published values, for cleanly laid metals and a few silicides on 16 semiconductors, and their difference between two semiconductors under one contact was 0.42 eV off (root mean square), or 0.38 eV without two partly finished cases. Diamond, SiC, GaN and ZnO were then set aside, as their barriers had been 0.6 to 1.2 eV off in separate checks of changing the contact, and on the other eleven it was 0.30 eV off, against 0.58 eV for predicting none, with barriers that were 0.16 eV too low on average, and nearly 0.4 eV on ZnS, ZnTe and CdTe. The difference between two contacts on one III–V crystal was worse than predicting none, and so was that between two nitrides or other such compounds on Si or Ge. On Ge, counting a later comparison, six of the seven contacts that were calculated under 0.35 eV measure 0.49 to 0.60. The ordered alloys, InAs, GaSb, AlSb, AlP, BP, BAs, BeTe, CdSe, the polar faces of CdS, compound contacts on any of these but Si and Ge, hole barriers, interface energies and the effect of changing the face are unchecked.", "properties": {"electron barrier": {"bar": "missed, with an error in a change of 0.42 eV, against a bar of 0.40 and 1.50 for predicting no change, once two partly finished cases are counted", "least_change_taken_as_resolved": "0.45 eV"}}, "failed": {"a barrier's change between two contacts on one III–V crystal": "an error in a change of 0.22 eV, against a bar of 0.40 and 0.17 for predicting no change", "a barrier's change between two nitrides or other such compounds on Si or Ge": "an error in a change of 0.36 eV, against a bar of 0.40 and 0.26 for predicting no change"}}, "notes": ["with one cell, the barrier is that of the arrangement found, and another search could give a different one", "arsenic's chemical potential is against its layers as r²SCAN relaxed them, which lie much further apart than in grey arsenic", "every interface is clean and at 0 K; the search lets the outer 3 to 4 Å of each crystal mix, which for a reactive metal can take up most or all of the contact, as that may be only 11 Å thick", "the search is short and can miss the lowest arrangement, and the barriers have no image lowering or band bending", "the k-mesh is shifted to leave out the zone's centre, so states at a band's very edge aren't sampled; a negative barrier means that the Fermi level lies in the band, and its size is rough", "VASP supplied the band edges' small steps from the k-mesh to the true extrema, and the spin–orbit shift", "the two mixed elements' chemical potentials differ as the energies of formation of InAs and GaAs do, or as nearly as the contact allows", "InGaAs₂ is an ordered crystal, which stands for the alloy with equal parts"], "caution": "Some of these results are doubtful; see the notes after them.", "electron_barrier_eV": -0.1, "hole_barrier_eV": 0.62, "hse06_band_gap_eV": 0.52, "interface_energy_J_per_m2": 0.19, "interface_energy_with_no_reservoir_J_per_m2": 0.73, "values_are": "means over the cells", "cells_without_a_result": 0, "barrier_standard_error_eV": 0.14, "barrier_standard_error_is": "from the 0.14 eV by which such a contact's cells usually scatter", "chemical_potentials_against_the_elements_eV": {"In": -0.36, "Ga": -0.49, "As": -0.36, "Yb": -0.79, "Si": -0.47}, "cells": [{"contact_face": "(10-10)", "contact_strains_percent": [0.9, -6.4], "area_angstrom2": 103.5, "formula": "As55Ga24In24Si39Yb29", "electron_barrier_eV": -0.1, "hole_barrier_eV": 0.62, "interface_energy_J_per_m2": 0.19, "rough_electron_barriers_at_the_semiconductors_upper_and_lower_faces_from_the_field_in_its_middle_eV": [-0.02, -0.17], "k_mesh": [4, 2, 1], "largest_force_eV_per_angstrom": 0.395, "relaxation_settled": false, "thickest_mixed_layer_angstrom": 1.3, "contact_atoms": 68, "contact_atoms_over_3.6_angstrom_from_the_semiconductors": 45, "structure_from_the_learned_potential": {"lattice_angstrom": [[8.308, 0.0, 0.0], [0.0, 12.462, 0.0], [0.066, 0.336, 39.962]], "species": ["Yb", "Yb", "Yb", "Si", "Si", "Si", "Si", "Si", "Si", "Si", "Si", "Si", "Si", "As", "Yb", "Yb", "Yb", "Yb", "Yb", "Yb", "As", "As", "As", "As", "As", "In", "In", "In", "In", "In", "In", "As", "As", "As", "As", "As", "As", "Ga", "Ga", "Ga", "Ga", "Ga", "Ga", "As", "As", "As", "As", "As", "As", "In", "In", "In", "In", "In", "In", "As", "As", "As", "As", "As", "As", "Ga", "Ga", "Ga", "Ga", "Ga", "Ga", "As", "As", "As", "As", "As", "As", "In", "In", "In", "In", "In", "In", "As", "As", "As", "As", "As", "As", "Ga", "Ga", "Ga", "Ga", "Ga", "Ga", "As", "As", "As", "As", "As", "As", "In", "In", "In", "In", "In", "In", "As", "As", "As", "As", "As", "As", "Ga", "Ga", "Ga", "Ga", "Ga", "Ga", "As", "As", "As", "As", "As", "As", "As", "Si", "Yb", "Yb", "Yb", "Yb", "Yb", "Yb", "Si", "Si", "Si", "Si", "Si", "Si", "Si", "Si", "Yb", "Yb", "Yb", "Yb", "Yb", "Yb", "Si", "Si", "Si", "Si", "Si", "Si", "Si", "Si", "Yb", "Yb", "Yb", "Yb", "Si", "Si", "Si", "Si", "Si", "Si", "Si", "Si", "Si", "Si", "Si", "Si", "Yb", "Yb", "Yb", "Yb"], "cartesian_positions_angstrom": [[-0.003, 3.909, -16.241], [3.941, 3.923, -16.174], [4.129, 9.967, -15.928], [7.612, 11.246, -15.842], [7.468, 8.892, -15.834], [1.975, 6.005, -15.837], [1.658, 11.868, -15.748], [1.546, 8.297, -15.872], [6.156, 5.943, -15.759], [1.95, 1.769, -15.709], [6.195, 1.946, -15.535], [5.894, 12.26, -14.535], [6.15, 4.012, -14.287], [6.163, 8.522, -13.865], [4.034, 6.325, -13.365], [8.312, 6.304, -13.342], [0.2, 10.403, -13.102], [0.078, 1.964, -13.17], [4.039, 1.942, -13.124], [4.229, 10.438, -12.437], [2.052, 4.152, -12.16], [6.378, 12.443, -12.024], [2.063, 8.297, -11.959], [6.205, 4.358, -11.932], [2.091, 0.003, -11.887], [2.061, 6.153, -10.29], [2.055, 2.18, -10.273], [6.23, 2.138, -10.286], [6.386, 9.8, -10.203], [6.215, 6.78, -10.267], [2.0, 10.364, -10.096], [4.222, 10.378, -8.717], [4.145, 2.106, -8.702], [-0.011, 2.108, -8.682], [-0.019, 6.226, -8.699], [4.15, 6.23, -8.706], [8.284, 10.378, -8.53], [-0.015, 0.052, -7.254], [8.29, 4.181, -7.291], [8.336, 8.25, -7.233], [4.17, 12.465, -7.334], [4.175, 4.177, -7.295], [4.146, 8.301, -7.306], [6.215, 0.008, -5.928], [6.232, 4.155, -5.924], [6.227, 8.299, -5.929], [2.095, 12.466, -5.951], [2.079, 4.156, -5.949], [2.102, 8.305, -5.913], [6.231, 10.385, -4.323], [6.231, 2.077, -4.323], [6.231, 6.231, -4.323], [2.077, 10.385, -4.323], [2.077, 2.077, -4.323], [2.077, 6.231, -4.323], [0.0, 10.385, -2.726], [8.308, 2.077, -2.726], [8.308, 6.231, -2.726], [4.154, 10.385, -2.726], [4.154, 2.077, -2.726], [4.154, 6.231, -2.726], [0.0, 0.0, -1.363], [8.308, 4.154, -1.363], [8.308, 8.308, -1.363], [4.154, 12.462, -1.363], [4.154, 4.154, -1.363], [4.154, 8.308, -1.363], [6.231, 0.0, 0.0], [6.231, 4.154, 0.0], [6.231, 8.308, 0.0], [2.077, 12.462, 0.0], [2.077, 4.154, 0.0], [2.077, 8.308, 0.0], [6.231, 10.385, 1.597], [6.231, 2.077, 1.597], [6.231, 6.231, 1.597], [2.077, 10.385, 1.597], [2.077, 2.077, 1.597], [2.077, 6.231, 1.597], [0.0, 10.385, 3.195], [8.308, 2.077, 3.195], [8.308, 6.231, 3.195], [4.154, 10.385, 3.195], [4.154, 2.077, 3.195], [4.154, 6.231, 3.195], [0.0, 0.0, 4.557], [8.308, 4.154, 4.557], [8.308, 8.308, 4.557], [4.154, 12.462, 4.557], [4.154, 4.154, 4.557], [4.154, 8.308, 4.557], [6.228, 0.033, 5.932], [6.219, 4.156, 5.941], [6.229, 8.26, 5.933], [2.08, 12.495, 5.929], [2.09, 4.154, 5.932], [2.08, 8.259, 5.93], [2.053, 10.376, 7.429], [6.24, 10.376, 7.435], [2.097, 6.196, 7.568], [2.097, 2.104, 7.55], [6.215, 6.203, 7.582], [6.206, 2.102, 7.56], [4.144, 10.371, 9.007], [8.304, 10.374, 9.024], [0.011, 6.133, 9.165], [0.004, 2.161, 9.131], [4.148, 6.196, 9.246], [4.145, 2.091, 9.224], [0.012, 0.017, 10.296], [0.018, 8.288, 10.328], [4.124, 12.36, 10.404], [4.125, 8.396, 10.426], [0.002, 4.124, 10.7], [4.145, 4.128, 10.708], [6.28, 12.462, 11.785], [6.28, 8.3, 11.82], [2.015, 12.402, 11.85], [2.027, 8.377, 11.903], [6.24, 4.122, 12.239], [2.066, 4.126, 12.257], [6.921, 10.394, 12.936], [1.317, 10.409, 12.99], [4.135, 1.822, 13.312], [-0.002, 1.745, 13.37], [4.142, 6.422, 13.25], [0.001, 6.472, 13.286], [4.151, 10.383, 14.534], [-0.024, 10.427, 15.686], [2.072, 2.211, 15.723], [6.212, 2.24, 15.704], [6.215, 6.159, 15.737], [2.073, 6.191, 15.743], [6.132, 8.429, 15.734], [2.163, 8.465, 15.771], [2.153, 12.389, 15.616], [6.144, 12.427, 15.568], [-0.002, 4.21, 16.071], [4.129, 4.212, 16.085], [4.14, 7.346, 17.789], [4.144, 1.072, 17.623], [-0.015, 7.359, 17.732], [-0.016, 1.087, 17.627], [6.217, 11.626, 17.793], [6.219, 5.353, 18.028], [2.067, 11.638, 17.866], [2.058, 5.353, 18.034], [6.192, 9.388, 17.878], [6.205, 3.055, 17.971], [2.092, 9.401, 17.926], [2.07, 3.058, 17.986], [4.205, 10.674, 19.956], [4.152, 4.146, 19.959], [-0.06, 10.631, 19.888], [-0.041, 4.135, 19.949], [6.223, 8.12, 19.895], [6.172, 1.546, 19.933], [2.049, 8.087, 19.901], [2.134, 1.473, 19.936], [6.315, 11.632, 22.156], [6.179, 5.295, 21.974], [2.077, 11.655, 21.895], [2.051, 5.357, 21.819], [6.234, 9.355, 21.981], [6.172, 3.017, 21.995], [2.012, 9.414, 21.871], [2.094, 3.029, 21.929], [4.152, 1.051, 22.395], [4.122, 7.341, 22.007], [-0.005, 1.134, 22.062], [-0.054, 7.296, 21.925]]}, "structure_relaxed_in_r2scan": {"lattice_angstrom": [[8.308, 0.0, 0.0], [0.0, 12.462, 0.0], [0.046, 0.445, 39.149]], "species": ["Yb", "Yb", "Yb", "Si", "Si", "Si", "Si", "Si", "Si", "Si", "Si", "Si", "Si", "As", "Yb", "Yb", "Yb", "Yb", "Yb", "Yb", "As", "As", "As", "As", "As", "In", "In", "In", "In", "In", "In", "As", "As", "As", "As", "As", "As", "Ga", "Ga", "Ga", "Ga", "Ga", "Ga", "As", "As", "As", "As", "As", "As", "In", "In", "In", "In", "In", "In", "As", "As", "As", "As", "As", "As", "Ga", "Ga", "Ga", "Ga", "Ga", "Ga", "As", "As", "As", "As", "As", "As", "In", "In", "In", "In", "In", "In", "As", "As", "As", "As", "As", "As", "Ga", "Ga", "Ga", "Ga", "Ga", "Ga", "As", "As", "As", "As", "As", "As", "In", "In", "In", "In", "In", "In", "As", "As", "As", "As", "As", "As", "Ga", "Ga", "Ga", "Ga", "Ga", "Ga", "As", "As", "As", "As", "As", "As", "As", "Si", "Yb", "Yb", "Yb", "Yb", "Yb", "Yb", "Si", "Si", "Si", "Si", "Si", "Si", "Si", "Si", "Yb", "Yb", "Yb", "Yb", "Yb", "Yb", "Si", "Si", "Si", "Si", "Si", "Si", "Si", "Si", "Yb", "Yb", "Yb", "Yb", "Si", "Si", "Si", "Si", "Si", "Si", "Si", "Si", "Si", "Si", "Si", "Si", "Yb", "Yb", "Yb", "Yb"], "cartesian_positions_angstrom": [[-0.014, 3.878, -16.065], [4.011, 3.899, -16.039], [4.156, 9.94, -15.779], [7.637, 11.164, -15.68], [7.42, 8.791, -15.577], [2.0, 5.93, -15.601], [1.731, 11.842, -15.491], [1.655, 8.271, -15.561], [6.182, 5.902, -15.632], [1.96, 1.772, -15.402], [6.225, 1.91, -15.362], [5.88, 12.182, -14.43], [6.122, 4.007, -14.163], [6.035, 8.517, -13.669], [4.049, 6.26, -13.317], [8.257, 6.333, -13.362], [0.129, 10.4, -13.032], [0.033, 2.01, -13.063], [4.03, 1.935, -13.101], [4.229, 10.51, -12.344], [2.049, 4.152, -12.184], [6.344, 12.5, -12.015], [2.044, 8.312, -12.01], [6.259, 4.424, -11.85], [2.054, -0.004, -11.957], [2.047, 6.17, -10.306], [2.058, 2.172, -10.293], [6.211, 2.191, -10.298], [6.438, 9.816, -10.313], [6.216, 6.834, -10.348], [1.974, 10.346, -10.117], [4.243, 10.379, -8.774], [4.14, 2.106, -8.694], [-0.018, 2.106, -8.685], [-0.048, 6.228, -8.703], [4.168, 6.225, -8.728], [8.265, 10.377, -8.524], [-0.014, 0.05, -7.266], [8.289, 4.188, -7.305], [8.341, 8.241, -7.245], [4.165, 12.449, -7.366], [4.159, 4.191, -7.31], [4.138, 8.295, -7.354], [6.209, 0.006, -5.933], [6.224, 4.156, -5.927], [6.216, 8.303, -5.937], [2.096, 12.468, -5.95], [2.071, 4.154, -5.94], [2.109, 8.308, -5.916], [6.231, 10.385, -4.323], [6.231, 2.077, -4.323], [6.231, 6.231, -4.323], [2.077, 10.385, -4.323], [2.077, 2.077, -4.323], [2.077, 6.231, -4.323], [0.0, 10.385, -2.726], [8.308, 2.077, -2.726], [8.308, 6.231, -2.726], [4.154, 10.385, -2.726], [4.154, 2.077, -2.726], [4.154, 6.231, -2.726], [0.0, 0.0, -1.363], [8.308, 4.154, -1.363], [8.308, 8.308, -1.363], [4.154, 12.462, -1.363], [4.154, 4.154, -1.363], [4.154, 8.308, -1.363], [6.231, 0.0, 0.0], [6.231, 4.154, 0.0], [6.231, 8.308, 0.0], [2.077, 12.462, 0.0], [2.077, 4.154, 0.0], [2.077, 8.308, 0.0], [6.231, 10.385, 1.597], [6.231, 2.077, 1.597], [6.231, 6.231, 1.597], [2.077, 10.385, 1.597], [2.077, 2.077, 1.597], [2.077, 6.231, 1.597], [0.0, 10.385, 3.195], [8.308, 2.077, 3.195], [8.308, 6.231, 3.195], [4.154, 10.385, 3.195], [4.154, 2.077, 3.195], [4.154, 6.231, 3.195], [0.0, 0.0, 4.557], [8.308, 4.154, 4.557], [8.308, 8.308, 4.557], [4.154, 12.462, 4.557], [4.154, 4.154, 4.557], [4.154, 8.308, 4.557], [6.231, 0.041, 5.951], [6.232, 4.157, 5.962], [6.231, 8.28, 5.95], [2.078, 12.503, 5.948], [2.079, 4.159, 5.951], [2.078, 8.279, 5.946], [2.075, 10.391, 7.503], [6.224, 10.392, 7.509], [2.088, 6.213, 7.614], [2.088, 2.109, 7.617], [6.23, 6.217, 7.626], [6.231, 2.102, 7.632], [4.146, 10.395, 9.117], [8.307, 10.394, 9.112], [0.013, 6.205, 9.245], [0.016, 2.133, 9.254], [4.153, 6.204, 9.262], [4.152, 2.133, 9.269], [0.018, -0.03, 10.496], [0.008, 8.36, 10.499], [4.137, 12.431, 10.508], [4.142, 8.363, 10.51], [0.025, 4.18, 10.793], [4.169, 4.178, 10.818], [6.234, 12.476, 11.946], [6.23, 8.342, 11.956], [2.069, 12.374, 12.033], [2.062, 8.399, 12.017], [6.272, 4.185, 12.318], [2.094, 4.18, 12.327], [6.158, 10.419, 13.359], [1.786, 10.373, 13.418], [4.134, 1.66, 13.422], [-0.011, 1.728, 13.388], [4.147, 6.734, 13.479], [-0.028, 6.672, 13.45], [4.21, 10.448, 15.638], [-0.072, 10.446, 15.597], [2.066, 2.283, 15.532], [6.214, 2.378, 15.543], [6.212, 6.044, 15.688], [2.064, 6.148, 15.631], [6.217, 8.342, 15.464], [2.079, 8.487, 15.384], [2.08, 12.405, 15.393], [6.213, 12.525, 15.439], [0.022, 4.224, 16.091], [4.102, 4.227, 16.099], [4.139, 7.357, 17.416], [4.161, 1.103, 17.373], [-0.009, 7.353, 17.389], [-0.025, 1.098, 17.36], [6.224, 11.646, 17.66], [6.213, 5.471, 18.116], [2.079, 11.647, 17.668], [2.066, 5.446, 17.995], [6.236, 9.32, 17.604], [6.212, 3.084, 17.831], [2.071, 9.333, 17.626], [2.065, 3.002, 17.808], [4.197, 10.455, 19.546], [4.092, 4.019, 19.633], [-0.05, 10.462, 19.504], [0.022, 4.035, 19.617], [6.223, 7.812, 19.536], [6.196, 1.478, 19.613], [2.042, 7.76, 19.504], [2.084, 0.766, 19.538], [6.28, 11.708, 21.523], [6.211, 5.434, 21.167], [2.103, 11.65, 21.349], [2.057, 5.466, 21.23], [6.212, 9.329, 21.486], [6.199, 3.061, 21.478], [2.07, 9.348, 21.338], [2.079, 3.045, 21.485], [4.125, 1.099, 21.941], [4.119, 7.364, 21.593], [0.027, 1.148, 21.638], [-0.019, 7.373, 21.576]]}}], "notes_on_the_results": {"notes": ["in cell 1 the two interfaces together are rich in the semiconductor's anions, as the search could choose among a face's endings and add atoms; a real contact with fewer to draw on could have another barrier", "the relaxation of cell 1 stopped before it had settled, so those values aren't a fully relaxed interface's", "at electron barriers under 0.17 eV the Fermi level is inside r²SCAN's own conduction band, whose electrons may hold the barrier up", "the search could add or remove atoms at the chemical potentials given, as if from a reservoir, and the interface energy includes what that gained; had the two crystals been their only source, with pure elements left over or the alloy's proportions shifted, the same cells would give 0.73 J/m², or less if those elements reacted in turn", "the learned potential has this contact's own cell up to 6% from r²SCAN's, so its choice of cells, and the strain energy that the interface energy rests on, are less sure", "along (001) this ordered alloy is a stack of pure planes, and the search tried only three of each face's four endings, so which parent compound's layer meets the contact, and a surplus of up to a plane, may come from that limit or from only a slight preference", "the calculated gap is 0.2 to 0.4 eV narrower than the measured one"]}, "run_times": ["structure search with the learned potential PET-MAD (171 atoms): 638 s on 16 vCPUs (Intel Xeon).", "r²SCAN relaxation in our DFT code (171 atoms): 5,918 s on 16 vCPUs (AMD EPYC).", "r²SCAN single point in our DFT code (171 atoms): 796 s on 60 vCPUs (AMD EPYC)."]}